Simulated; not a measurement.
{"formula": "Dy3PbC", "space_group": "Pm-3m", "property": "Bader charges", "method": {"name": "r²SCAN, with Bader's analysis of the density", "program": "our DFT code", "known_error": "In our tests on ten compounds of lanthanides with 4f in the core, our DFT code's charge on the lanthanide was 0.03 to 0.08 e higher than VASP's, and no other element's differed by more."}, "notes": ["A Bader charge is not an oxidation state: in a salt it's usually smaller, and in an alloy it also counts how the atoms share the space.", "Our own script averages the atoms' charges, and gives any maximum of the density on a bond between two like atoms of a non-metal or metalloid to those atoms.", "Electrons between the atoms, as in an electride, count as an atom's unless the density has a maximum there.", "The values leave out spin–orbit coupling.", "The remaining notes are on the crystal's structure and ground state.", "Dy is calculated as trivalent, with its 4f electrons held in the core, so their moment and levels are left out. Its PAW file is pslibrary's, regenerated with an added f projector that was set by agreement with VASP.", "The ground state's values with spin–orbit coupling are our DFT code's without it, plus the changes that VASP finds in r²SCAN, since our DFT code can't add it with our PAW files that hold 4f electrons in the core."], "structure": {"cell": {"a": 4.891}, "sites": [["Dy", "3c", 0, 0.5, 0.5], ["Pb", "1a", 0, 0, 0], ["C", "1b", 0.5, 0.5, 0.5]], "relaxed_in": "r²SCAN", "starting_structure": "a calculated one from the Materials Project"}, "values": {"mean_charges_e": {"Dy": 1.44, "Pb": -2.07, "C": -2.24}, "mean_basin_volumes_Å3": {"Dy": 18.5, "Pb": 43.7, "C": 17.7}}, "ground_state": {"method": "r²SCAN", "program": "our DFT code", "energy_above_hull_meV_per_atom": 0, "magnetic_order_without_4f_moments": "none"}, "run_times": {"this_property": ["Our DFT code, r²SCAN single point with Bader charges (5 atoms, 686 k-points): 9 s on 4 vCPUs (AMD EPYC)."]}}